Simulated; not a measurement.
{"formula": "Y4Ga3Sn", "space_group": "Pmm2", "property": "plasma frequency and Fermi velocity", "method": {"name": "r²SCAN", "program": "The DFT code and BoltzTraP2 26.3.1", "known_error": "In our tests on 28 metals, its plasma frequencies missed the measured ones by 13% in the median and were mostly too high, most of all in the magnets Fe and FeSn, at 1.7 and 2.6 times the measured."}, "notes": ["BoltzTraP2 interpolated the bands from 1224 irreducible k-points. The sums over the Fermi surface are at 300 K, without spin–orbit coupling. The plasma frequency is Drude's, unscreened. All electrons are taken to have one mean free path λ, which isn't calculated. Correlations that make electrons heavier are left out.", "These are the figures of the magnetic order that is given, and can change much with that order."], "caution": "The crystal's structure or ground state is in some doubt; see the notes after the results.", "values": {"plasma_frequency_eV": 2.86, "rms_fermi_velocity_1e5_m_per_s": 3.77, "resistivity_times_mean_free_path_1e-16_ohm_m2": 24.5, "lowest_plasma_frequency_eV": 1.96, "highest_plasma_frequency_eV": 3.71, "resistivity_times_mean_free_path_along_best_axis_1e-16_ohm_m2": 14.7, "resistivity_times_mean_free_path_along_worst_axis_1e-16_ohm_m2": 49.7, "spin_polarisation_of_current_percent": 27}, "structure": {"cell": {"a": 4.114, "b": 4.394, "c": 10.985}, "sites": [["Y", "1a", 0, 0, 0], ["Y", "1b", 0, 0.5, 0.4908], ["Y", "1c", 0.5, 0, 0.7091], ["Y", "1d", 0.5, 0.5, 0.2228], ["Ga", "1a", 0, 0, 0.281], ["Ga", "1b", 0, 0.5, 0.767], ["Ga", "1c", 0.5, 0, 0.4288], ["Sn", "1d", 0.5, 0.5, 0.9313]], "relaxed_in": "r²SCAN", "starting_structure": "a calculated one from the Alexandria database"}, "ground_state": {"method": "r²SCAN", "program": "dft", "energy_above_hull_meV_per_atom": 10, "magnetic_order": "ferromagnetic", "kind_of_order_is_decided_in_this_method": false}, "notes_on_the_results": {"notes": ["The plasma frequency is 3.71 eV along a, 2.62 along b and 1.96 along c, with a root mean square of 2.86.", "The resistivity times λ is 14.7 × 10⁻¹⁶ Ω m² along a, 29.0 along b and 49.7 along c, with a harmonic mean of 24.5.", "The mean plasma frequency is 2.27 eV for the majority spin and 1.73 eV for the minority spin, which add in squares. In these sums the two spins have 0.28 and 0.26 states per eV and atom, with root-mean-square velocities of 4.16 and 3.29 × 10⁵ m/s. With one relaxation time, the current's spin polarisation is 27%, in favour of the majority spin.", "The remaining notes are on the crystal's structure and ground state.", "The magnetic order is undecided, since the lowest states are too close to rank with confidence. DFT often gives a metal weak moments that the real one lacks, so this one's may not be real."]}, "run_times": {"this_property": ["r²SCAN single point with band energies, 7 runs (8 atoms, 432 k-points, spin-polarised): from 26 s (bands at 72 k-points) to 79 s (bands at 1,224 k-points) on 16 vCPUs (AMD EPYC), summing to 5.6 min.", "BoltzTraP2, band interpolation and Boltzmann transport, 4 runs (8 atoms, 13 bands): from 4 s (72 irreducible k-points) to 13 s (1,224 irreducible k-points) on 4 vCPUs (AMD EPYC), summing to 28 s.", "Together these used 91 vCPU-minutes."]}}